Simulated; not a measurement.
{"formula": "SrCuSb", "space_group": "I4_1md", "property": "relaxed structure and formation energy", "method": {"name": "r²SCAN+rVV10", "program": "dft"}, "notes": ["A learned potential took the relaxation's first steps, and DFT finished it. No distortion of lower symmetry was looked for, except any that an order of spins or orbitals brings, so the crystal may be unstable against one.", "The values with spin–orbit coupling rest on a further run, with no atom moved. All the others leave it out.", "The hull is built from a list of measured and predicted phases of these elements, in the same method. Most of those were relaxed by a learned potential and then loosely by DFT, which in a few left the potential's cell as it was.", "In our tests the cohesive energies of 22 transition metals missed by 0.4 eV per atom on average, and a compound carries its elements' errors in proportion.", "The formation energy is relative to fcc Sr (ferromagnetic in r²SCAN+rVV10, unlike the real metal; the moments lower that metal by about 8 meV per Sr atom), fcc Cu and rhombohedral Sb."], "caution": "Some of these results are doubtful; see the notes after them.", "structure": {"cell": {"a": 4.479, "c": 15.462}, "sites": [["Sr", "4a", 0, 0, 0], ["Cu", "4a", 0, 0, 0.416], ["Sb", "4a", 0, 0, 0.5832]], "relaxed_in": "r²SCAN+rVV10", "before_relaxation": {"source": "a calculated one from the Alexandria database", "space_group": "I4_1md", "cell": {"a": 4.528, "c": 15.636}, "sites": [["Sr", "4a", 0, 0, 0], ["Cu", "4a", 0, 0, 0.4161], ["Sb", "4a", 0, 0, 0.5833]]}}, "values": {"formation_energy_eV_per_atom": -0.771, "energy_above_hull_meV_per_atom": 59, "cohesive_energy_eV_per_atom": 3.73, "band_gap_eV": 0.0, "states_at_fermi_level_per_eV_per_atom": 0.17, "unenhanced_sommerfeld_coefficient_mJ_per_K2_per_mol_of_atoms": 0.41, "density_g_per_cm3": 5.84, "volume_Å3_per_atom": 25.85, "magnetic_order": "none", "formation_energy_with_spin_orbit_eV_per_atom": -0.77, "band_gap_with_spin_orbit_eV": 0.0, "states_at_fermi_level_with_spin_orbit_per_eV_per_atom": 0.18, "dimensions_of_bonding": 3, "is_polar": true, "nearest_neighbours_Å": {"Cu–Sb": 2.58, "Sr–Cu": 3.41}, "neighbours": {"Sr": "6 Cu (2 at 3.41 and 4 at 3.42 Å) and 6 Sb at 3.42 Å", "Cu": "3 Sb (2 at 2.58 and 1 at 2.59 Å) and 6 Sr (2 at 3.41 and 4 at 3.42 Å)", "Sb": "3 Cu (2 at 2.58 and 1 at 2.59 Å) and 6 Sr at 3.42 Å"}, "lowest_mixture_of_other_formulas": [{"formula": "SrSb", "space_group": "P-62m", "share_of_atoms": 0.667, "formation_energy_eV_per_atom": -1.161, "structure_is_by_analogy": true}, {"formula": "Cu", "share_of_atoms": 0.333}], "energy_above_that_mixture_meV_per_atom": 3}, "notes_on_the_results": {"notes": ["The states at the Fermi level are averaged over about 0.1 eV. Its bands overlap so little that this average may be what gives it most of them, so they and the Sommerfeld coefficient are only rough.", "The crystal lies 59 meV per atom above another structure of this formula, one from the Materials Project in space group P6_3/mmc. That structure has a formation energy of −0.830 eV per atom and 25.6 Å³ per atom, and is listed with 6 atoms in its primitive cell. On its own mesh of k-points, that structure's gap is 0.1 eV in r²SCAN+rVV10 (a full calculation, which looks between those k-points, may find it up to 1 eV narrower, or closed). The Materials Project or the COD lists a sample in that space group.", "No lower state came from starting with parallel spins.", "It has no gap, as the valence and conduction bands overlap, by at least 0.08 eV.", "With spin–orbit coupling it has no gap, as the valence and conduction bands overlap by at least 0.10 eV. Without it there is none, as they overlap by at least 0.08 eV. The two overlaps come from different k-points, so a change in them needn't all be the coupling's.", "Its bands, in r²SCAN+rVV10, touch or overlap only slightly, and that functional can close a real gap."], "on_the_method": {"known_error": "On compounds with a large volume per atom in our tests, it missed measured formation enthalpies by 0.06 eV per atom and volumes by 1.7% on average. Its competing phases and elements may have used any of our builds. Put on one zero, their energies agreed within 0.13 meV per atom in nine of ten, but about one magnetic run in fifty ended in another state."}}, "run_times": {"relaxation_and_ground_state": ["The learned potential PET-MAD, first guess at the structure, which DFT may not use (6 atoms): 8 s on 4 vCPUs (AMD EPYC).", "r²SCAN+rVV10 single point, 5 runs (6 atoms): from 12 s (75 k-points, spin-polarised) to 28 s (576 k-points) on 4 vCPUs (Intel Xeon), summing to 1.7 min.", "r²SCAN+rVV10 relaxation, 2 runs (6 atoms): 23 s (243 k-points, 4 steps) and 26 s (147 k-points, 5 steps) on 4 vCPUs (Intel Xeon).", "r²SCAN+rVV10 single point with band energies, 2 runs (6 atoms, 288 k-points): 10 s (bands at 172 k-points) and 12 s (bands at 545 k-points) on 16 vCPUs (Intel Xeon).", "r²SCAN+rVV10 single point with band energies (6 atoms, 288 k-points, bands at 21 k-points): 28 s on 4 vCPUs (Intel Xeon).", "r²SCAN+rVV10 single point with density of states (6 atoms, 147 k-points, 1,176-point k-mesh for the density of states): 44 s on 4 vCPUs (Intel Xeon).", "r²SCAN+rVV10+SOC single point with density of states (6 atoms, 147 k-points, 1,176-point k-mesh for the density of states): 69 s on 16 vCPUs (Intel Xeon).", "r²SCAN+rVV10+SOC single point with band energies (6 atoms, 147 k-points, bands at 11 k-points): 9 s on 16 vCPUs (Intel Xeon).", "Together these used 42 vCPU-minutes."]}}